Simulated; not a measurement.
{"formula": "PdSe2", "space_group": "Pbca", "property": "the optical frequencies, with the atoms that move in each", "method": {"name": "lattice dynamics at Γ, starting from the crystal as relaxed in r²SCAN-L", "program": "VASP 6.6.1", "run_in": "r²SCAN-L", "as_run": ["VASP calculated the vibrations at Γ from displacements in r²SCAN-L, for the relaxed crystal."], "in_general": "The harmonic frequencies at the zone centre of the primitive cell are calculated in the ground state's own method and magnetic order, for a metal or an insulator. They leave out the longitudinal shift, anharmonicity and the rest of the zone, so they can't show that a crystal is stable. Against 15 or more crystals' measurements, r²SCAN's and HSE06's highest frequency was typically 2 or 3% off, more if soft. Our DFT code gives the force constants, or VASP the forces on displaced atoms, from which our own scripts take them. The scripts impose the crystal's symmetry and the acoustic sum rule, and find the modes."}, "notes": ["VASP calculated the vibrations at Γ from displacements in r²SCAN-L, for the relaxed crystal."], "caution": "Some of these results are doubtful; see the notes after them.", "structure": {"cell": {"a": 5.782, "b": 5.932, "c": 8.168}, "sites": [["Pd", "4a", 0, 0, 0], ["Se", "8c", 0.1101, 0.1182, 0.4092]], "relaxed_in": "r²SCAN-L", "starting_structure": "a measured one from the Crystallography Open Database"}, "values": {"lowest_optical_vibration_at_Γ_in_cm⁻¹": 15, "highest_vibration_at_Γ_without_the_longitudinal_shift_in_cm⁻¹": 255}, "notes_on_the_results": {"notes": ["Optical vibrations at Γ in cm⁻¹, each with the element that has the largest share of its kinetic energy: 15 (58% Se), 24 (59% Se), 36 (58% Pd), 75 (89% Pd), 76 (93% Pd), 94 (93% Se), 96 (96% Se), 115 (56% Se), 116 (61% Pd), 123 (63% Se), 124 (65% Se), 128 (54% Se), 130 (53% Se), 139 (100% Se), 140 (100% Se), 140 (100% Se), 142 (100% Se), 195 (100% Se), 195 (100% Se), 203 (61% Pd), 203 (61% Pd), 211 (100% Se), 213 (100% Se), 214 (64% Pd), 214 (64% Pd), 237 (58% Pd), 240 (57% Pd), 243 (56% Pd), 243 (100% Se), 244 (56% Pd), 244 (100% Se), 255 (100% Se), 255 (100% Se). In a polar crystal these are the transverse frequencies.", "The lowest frequency is too near zero to tell whether the crystal would distort, since for such a vibration a real one under 20 cm⁻¹ can't be told from an imaginary one.", "Each element's frequency in cm⁻¹, if one of its atoms moved in every primitive cell, all in step, with the other atoms held, as a root mean square over sites and directions: Pd 156 and Se 174. The root mean square of all the frequencies at Γ, with the three acoustic ones as zero, is 168 cm⁻¹."], "on_the_method": {"caveats": ["The lowest frequency is too near zero to tell whether the crystal would distort, since for such a vibration a real one under 20 cm⁻¹ can't be told from an imaginary one."]}}, "run_times": {"this_calculation": ["VASP, r²SCAN-L forces in one displaced cell for Γ phonons, 24 runs (12 atoms): from 5.3 min (90 k-points) to 26 min (300 k-points) on 16 vCPUs, summing to 4.9 h."]}}